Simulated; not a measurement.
{"formula": "AgMnPaS4", "space_group": "Imma", "property": "altermagnetism and spin splitting", "method": {"name": "r²SCAN", "program": "dft", "known_error": "Its classing of a given order agreed with a second analysis for all 137 antiferromagnets in our tests, so it is as sure as the calculated order and structure."}, "notes": ["The values leave out spin–orbit coupling.", "The remaining notes are on the crystal's structure and ground state.", "Few compounds of Pa have been made, so a missing competing phase is likelier than usual.", "With spin–orbit coupling a gap in r²SCAN is usually too narrow, so it needn't be nearer the real one than the gap without.", "r²SCAN can choose the wrong magnetic order, or give one to a crystal that really has none."], "caution": "The crystal's structure or ground state is in some doubt; see the notes after the results.", "values": {"is_altermagnet": false, "largest_spin_moment_within_a_sphere_μB": 4.26, "best_other_order_less_best_altermagnet_meV_per_magnetic_atom": -7.9}, "structure": {"cell": {"a": 7.541, "b": 8.177, "c": 10.321}, "sites": [["Ag", "4e", 0, 0.25, 0.6692], ["Mn", "4c", 0.25, 0.25, 0.25], ["Pa", "4a", 0, 0, 0], ["S", "8h", 0, 0.0386, 0.251], ["S", "8i", 0.2315, 0.25, 0.9965]], "relaxed_in": "r²SCAN", "starting_structure": "a calculated one from the Alexandria database"}, "ground_state": {"method": "r²SCAN", "program": "dft", "energy_above_hull_meV_per_atom": 0, "magnetic_order": "antiferromagnetic"}, "notes_on_the_results": {"notes": ["In the calculated order, spins are opposed in all of the Mn–Mn pairs at 3.77 Å. The real crystal's pattern can be another.", "It isn't an altermagnet, since a translation takes one spin's atoms to the other's, which makes the two spins' bands the same at every k-point. Of the orders that were searched, the best altermagnet lies 7.9 meV per Mn higher. That compares the best order of each sort on the structure and k-points of the search's rougher runs, and so leaves out what each gains by relaxing.", "The remaining notes are on the crystal's structure and ground state.", "The ground state's band edges weren't searched for again with spin–orbit coupling, so its gap with that may be too wide.", "Without a U, the gap in r²SCAN of a compound with moments on an open d shell can be several times too narrow."]}}